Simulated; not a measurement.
{"formula": "Co3Ni7", "space_group": "Amm2", "property": "magnetic moments under pressure", "method": {"name": "r²SCAN, from cells of slightly less and more volume with the shape and atoms relaxed, at 0 K", "program": "dft", "known_error": "In our tests of r²SCAN on three strongly magnetic metals, the net moment's fall with pressure was within 12% of the measured one in two of them, but three times too small in YFe₂, and in 29 crystals whose d ln m/d ln V was 1 or more, another meta-GGA found no magnetic order in half, and typically differed by a factor of two in the rest."}, "notes": ["The remaining notes are on the crystal's structure and ground state.", "r²SCAN puts the magnetic metals Cr, Fe and Co too low in energy beside many of their compounds, so one that has been made can seem unstable, most of all where that element is among its competing phases.", "r²SCAN can give a metal moments that are too large, or that the real one lacks, and can choose the wrong order."], "values": {"log_moment_slope_with_log_volume": 0.48, "hydrostatic_bulk_modulus_GPa": 219}, "structure": {"cell": {"a": 3.519, "b": 3.522, "c": 17.101}, "sites": [["Co", "2a", 0, 0, 0], ["Co", "2a", 0, 0, 0.4012], ["Co", "2b", 0.5, 0, 0.0978], ["Ni", "2a", 0, 0, 0.1988], ["Ni", "2a", 0, 0, 0.5999], ["Ni", "2a", 0, 0, 0.7998], ["Ni", "2b", 0.5, 0, 0.3012], ["Ni", "2b", 0.5, 0, 0.4995], ["Ni", "2b", 0.5, 0, 0.6989], ["Ni", "2b", 0.5, 0, 0.8996]], "relaxed_in": "r²SCAN", "starting_structure": "a calculated one from the Alexandria database"}, "ground_state": {"method": "r²SCAN", "program": "dft", "energy_above_hull_meV_per_atom": 11, "magnetic_order": "ferromagnetic"}, "notes_on_the_results": {"notes": ["With 2% less and more volume (steps of 0.02 in ln V), and the shape and atoms relaxed, in the same magnetic order, the pressure changes by +4.59 and −4.18 GPa, which is a bulk modulus of 219 GPa. Each 1% of volume changes a by 0.36%, b by 0.36% and c by 0.28%.", "The integral of the spin density's size, which is 1.29 μB per atom, changes by −0.99% when squeezed and by +0.93% when stretched, so d ln m/d ln V is 0.48. The net moment changes by −0.079 and +0.072 μB per formula unit."]}, "run_times": {"this_property": ["r²SCAN relaxation in a fixed cell, 6 runs (10 atoms, 800 k-points, spin-polarised): from 45 s (1 step) to 79 s (3 steps) on 16 vCPUs (AMD EPYC), summing to 6.8 min."]}}